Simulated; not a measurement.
{"formula": "Rb2Zn(SeO4)2·6H2O", "space_group": "P2_1/c", "property": "orbital make-up of the electronic states", "method": {"name": "r²SCAN, with Löwdin's projections of the states", "program": "our DFT code", "known_error": "In our tests on 61 crystals, our DFT code and VASP agreed within 0.05 eV on a centre and 1 point on a share nine times in ten, but another choice of orbitals often changes a share by 10 to 60% of itself, and typically moves a centre by 0.1 eV, or by 0.3 for an early metal's d and 0.7 for a metal's p."}, "notes": ["Our DFT code projects the states on free atoms' orbitals, made orthogonal by Löwdin's method, and our own script averages over energy, so counts and shares are approximate.", "A shell's centre is the mean energy of the middle 80% of its filled states, over all its element's atoms, and its marks are the means around their 10% and 90% points. Its count includes its share of the bonds, so a formally empty shell has one too.", "What a shell has below the lowest energy that is counted, as in the 2s bands of N, O and F, is left out, so its count can be short.", "In our tests against measurement (in arXiv:1505.05245 and arXiv:2007.11150), r²SCAN put the d states of Zn and Cd 1.6 to 3.2 eV too high.", "Energies are from the valence-band top, and states are counted down to −12 eV, or −17 for Rb 4p and Zn 3d. A shell may have gaps between its marks, so its centre is a mean and needn't be a level. Weight in a distant band can pull a mark far out, and the centre too.", "The shares of the highest filled and the lowest empty state are means over any states that are degenerate with them. Those within 0.3 eV can differ, since a flatter band nearby can outweigh that state.", "These states are calculated without spin–orbit coupling, which would split Rb 4p and Se 4p.", "The remaining notes are on the crystal's structure and ground state.", "The gap in r²SCAN is typically 20 to 30% too narrow, by our tests."], "caution": "Some of these results are doubtful; see the notes after them.", "values": {"filled_shells": {"Rb 4p": {"electrons_per_atom": 6.0, "centre_eV": -8.11, "lower_mark_eV": -8.2, "upper_mark_eV": -8.0}, "Zn 3d": {"electrons_per_atom": 10.0, "centre_eV": -3.17, "lower_mark_eV": -4.7, "upper_mark_eV": -1.0}, "H 1s": {"electrons_per_atom": 0.4, "centre_eV": -6.62, "lower_mark_eV": -7.6, "upper_mark_eV": -3.7}, "Se 4p": {"electrons_per_atom": 1.4, "centre_eV": -4.87, "lower_mark_eV": -6.1, "upper_mark_eV": -3.6}, "O 2p": {"electrons_per_atom": 5.0, "centre_eV": -2.59, "lower_mark_eV": -6.6, "upper_mark_eV": -0.4}}, "shares_within_0.3_eV_of_the_valence_band_top_percent": {"O 2p": 88, "Zn 3d": 11, "the rest": 2}, "shares_within_0.3_eV_of_the_conduction_band_bottom_percent": {"O 2p": 23, "H 1s": 9, "the rest": 68}, "shares_of_the_highest_filled_state_percent": {"O 2p": 79, "Zn 3d": 19, "the rest": 2}, "shares_of_the_lowest_empty_state_percent": {"O 2p": 20, "H 1s": 9, "the rest": 71}}, "structure": {"cell": {"a": 6.368, "b": 12.566, "c": 9.297, "beta": 105.01}, "sites": [["Rb", "4e", 0.344, 0.1554, 0.6349], ["Zn", "2a", 0, 0, 0], ["H", "4e", -0.0026, 0.184, 0.8531], ["H", "4e", 0.0721, 0.5949, 0.7684], ["H", "4e", 0.0948, 0.1257, 0.2424], ["H", "4e", 0.3151, 0.0895, 0.2075], ["H", "4e", 0.334, 0.5561, 0.4029], ["H", "4e", 0.3231, 0.6385, 0.5266], ["Se", "4e", 0.2691, 0.6369, 0.0946], ["O", "4e", 0.0264, 0.1099, 0.8303], ["O", "4e", 0.0368, 0.6793, 0.1227], ["O", "4e", 0.1646, 0.112, 0.1619], ["O", "4e", 0.2268, 0.565, 0.9423], ["O", "4e", 0.2926, 0.5636, 0.4972], ["O", "4e", 0.4008, 0.5626, 0.2357], ["O", "4e", 0.4243, 0.7399, 0.0831]], "relaxed_in": "r²SCAN", "starting_structure": "a measured one from the Crystallography Open Database"}, "ground_state": {"method": "r²SCAN", "program": "our DFT code", "energy_above_hull_meV_per_atom": 0, "magnetic_order": "none"}, "notes_on_the_results": {"notes": ["The highest energy at which Rb 4p holds most of the states is −7.98 eV, and the next band begins 0.70 eV above that.", "The rest of the states lies in shells that aren't named, such as most elements' outer s, or in no orbital, as between the atoms. At the conduction-band bottom it is so large that the named shells are a poor description. Most metals' empty p shells aren't projected on, so their neighbours' counts and shares take in part of that weight."]}, "run_times": {"this_property": ["Our DFT code, r²SCAN single point with density of states (62 atoms, 36 k-points, 315-point k-mesh for the density of states): 4.6 min on 16 vCPUs (AMD EPYC)."]}}